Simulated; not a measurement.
{"formula": "ThPa2O6", "space_group": "P-3m1", "property": "plasma frequency and Fermi velocity", "method": {"name": "r²SCAN", "program": "The DFT code and BoltzTraP2 26.3.1", "known_error": "In our tests on 28 metals, its plasma frequencies missed the measured ones by 13% in the median and were mostly too high, most of all in the magnets Fe and FeSn, at 1.7 and 2.6 times the measured."}, "notes": ["BoltzTraP2 interpolated the bands from 449 irreducible k-points. The sums over the Fermi surface are at 300 K, without spin–orbit coupling. The plasma frequency is Drude's, unscreened. All electrons are taken to have one mean free path λ, which isn't calculated. Correlations that make electrons heavier are left out.", "In reality an actinide's 5f bands are much changed by spin–orbit coupling and by correlation, which are left out, so these figures are only a rough guide wherever those bands reach the Fermi level.", "These are the figures of the magnetic order that is given, and can change much with that order.", "The remaining notes are on the crystal's structure and ground state.", "Few compounds of Pa have been made, so a missing competing phase is likelier than usual.", "A partly filled 5f shell has several states in r²SCAN, and a calculation can end in one that is up to 0.1 eV per atom above the lowest, with another gap and another ranking of the magnetic orders.", "r²SCAN can give a metal moments that are too large, or that the real one lacks, and can choose the wrong order."], "caution": "The crystal's structure or ground state is in some doubt; see the notes after the results.", "values": {"plasma_frequency_eV": 1.46, "rms_fermi_velocity_1e5_m_per_s": 2.02, "resistivity_times_mean_free_path_1e-16_ohm_m2": 51.1, "lowest_plasma_frequency_eV": 0.38, "highest_plasma_frequency_eV": 1.76, "resistivity_times_mean_free_path_along_best_axis_1e-16_ohm_m2": 34.8, "resistivity_times_mean_free_path_along_worst_axis_1e-16_ohm_m2": 800, "spin_polarisation_of_current_percent": 100}, "structure": {"cell": {"a": 3.894, "c": 9.544}, "sites": [["Th", "1a", 0, 0, 0], ["Pa", "2d", "1/3", "2/3", 0.336], ["O", "2c", 0, 0, 0.2564], ["O", "2d", "1/3", "2/3", 0.0883], ["O", "2d", "1/3", "2/3", 0.5804]], "relaxed_in": "r²SCAN", "starting_structure": "a calculated one from the Alexandria database"}, "ground_state": {"method": "r²SCAN", "program": "dft", "energy_above_hull_meV_per_atom": 15, "magnetic_order": "ferromagnetic", "kind_of_order_is_decided_in_this_method": false}, "notes_on_the_results": {"notes": ["The plasma frequency is 1.76 eV in the ab plane and 0.38 along c, with a root mean square of 1.46.", "The resistivity times λ is 34.8 × 10⁻¹⁶ Ω m² in the ab plane and 800 along c, with a harmonic mean of 51.1.", "The mean plasma frequency is 1.46 eV for the majority spin and 0.01 eV for the minority spin, which add in squares. In these sums the two spins have 0.28 and 0.00 states per eV and atom. With one relaxation time, the current's spin polarisation is 100%, in favour of the majority spin.", "The remaining notes are on the crystal's structure and ground state.", "The ground state's moments on protactinium are the spins alone, without the orbital moments that spin–orbit coupling brings. The real moments on protactinium, and their order, may be quite different, or they may vanish.", "The magnetic order is undecided, since the lowest states are too close to rank with confidence.", "r²SCAN puts the filled 5f levels of protactinium too high and the empty ones too low, which can close a gap, and then makes its magnetic order unreliable. Such salts are usually insulators, so the real crystal may well have a gap.", "Spin–orbit coupling takes the ground state's density of states at the Fermi level from 0.26 to 0.61 per eV per atom. So large a change may come from a sharp peak, and is then unreliable."]}, "run_times": {"this_property": ["r²SCAN single point with band energies, 5 runs (9 atoms, 1,536 k-points, spin-polarised): from 12 s (bands at 204 k-points) to 49 s (bands at 320 k-points) on 16 vCPUs, summing to 2.1 min.", "BoltzTraP2, band interpolation and Boltzmann transport, 3 runs (9 atoms, 10 bands): from 4 s (69 irreducible k-points) to 5 s (449 irreducible k-points) on 4 vCPUs (AMD EPYC), summing to 14 s.", "Together these used 34 vCPU-minutes."]}}